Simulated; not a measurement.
{"material": "amorphous HfO₂ on InGaP₂", "family": "amorphous insulators on silicon, germanium and other cubic channels", "design": {"channel": "InGaP2", "host": "Hf", "guest": "Hf", "share": 0.3, "nitrogen": 0}, "what": "one periodic stack of amorphous HfO₂ and InGaP₂(001), with two interfaces", "formula": "Ga24Hf42In24O96P40", "method": "A stack is periodic, with two abrupt interfaces on InGaP₂(001), and has no native oxide, interlayer, hydrogen or fixed charge. Both of the channel's faces end in Ga and In. The insulator has just enough extra anions to take the electrons of the faces' cut bonds. The channel is an unstrained, ordered cell of eight atoms, and not a random alloy. The insulator was melted and quenched between the faces by the learned potential PET-MAD, with every mass set to 25 u, under restraints that keep the channel whole, its back bonds free of anions, the anions apart and the film unpolarised. Then r²SCAN relaxed it for up to about eight steps at one k-point, with the channel's inner planes held, and lined up the two sides by the potentials at their atoms. The insulator's edges are medians over 6 cells of the glass alone, which PET-MAD quenched and r²SCAN relaxed. They are from PBE0 with 1/ε∞ of exact exchange, in one snapshot of PET-MAD's zero-point and 300 K vibrations. The channel's edges are HSE06's at r²SCAN's lattice, with the valence edge raised as spin–orbit coupling raises r²SCAN's. The code is our DFT code, but for the channel's lattice and spin–orbit shift and the glass's ε∞, which are VASP's.", "check_against_measurements": {"summary": "This method failed its check, against internal photoemission from one group on 12 channels and photoemission from seven groups on silicon. Between channels, a change in the insulator's conduction edge over the channel's valence edge was 0.68 eV off (root mean square), where 0.5 was allowed and predicting no change gives 0.70. A change of insulator was 0.69 eV off for electrons, against 0.64, and 0.87 for holes, against 0.92. Without silica, both were about twice as far off as predicting no change. Against internal photoemission, the conduction edges of insulators other than silica lay 0.5 eV too low on silicon, on average, and 0.5 eV too high on germanium. Barriers for holes were 0.7 eV too high on average, and Al₂O₃'s and HfO₂'s on silicon 0.9 to 2.3 eV too high. Nine of the alloy channels weren't compared, SiGe among them. The channel's gap, which the barrier for electrons subtracts, is unchecked, as are the density, the permittivity and the bonds.", "properties": {}}, "caveats": ["The potential feels no long-range field, and it sets where the ions near the interface end up, and so the interface's dipole. Melting eight pairs again in r²SCAN moved their mean barriers by up to 0.7 eV, and the standard errors leave that out.", "A stack has a gap if r²SCAN gives it over 0.3 eV at its one k-point. The others are averaged in, and the mean is unsound if they are the majority.", "By our own rule, a cell is partly crystallised if its cations' strongest Bragg peak is over half a perfect crystal's. Glassy ones have 0.15 to 0.4 of it, and some lie between.", "The hybrid's gaps of these glasses can miss those of real films by about 2 eV either way. Silica's is 9.9 eV against a measured 8.9 (Afanas'ev and Stesmans, 2000)."], "this_stack": {"electron_barrier_ev": 2.16, "hole_barrier_ev": 2.33, "r2scan_gap_at_one_k_point_ev": 1.755}, "mean_of_all_stacks": {"electron_barrier_ev": 2.104, "hole_barrier_ev": 2.387, "percent_with_a_gap": 100.0}, "partly_crystallised": false, "strongest_bragg_peak_of_the_cations": 0.279, "mean_atom_of_the_channel_faces": {"bonds_to_insulator_anions": 2.125, "bonds_to_insulator_cations": 0.0, "bonds_along_the_face": 0.0, "share_with_under_four_bonds": 0.0}, "largest_force_left_ev_angstrom": 0.112, "quench_ps": 13.8, "structure_from_learned_potential": {"lattice_angstrom": [[11.355, 0.0, 0.0], [0.0, 11.355, 0.0], [0.0, 0.0, 29.845]], "sites_fractional": [["Ga", 0.0113, 0.0314, 0.4728], ["In", 0.2518, 0.2284, 0.484], ["Ga", 0.0428, 0.536, 0.4728], ["In", 0.2621, 0.756, 0.4816], ["Ga", 0.4819, 0.9839, 0.4651], ["In", 0.7357, 0.2366, 0.4899], ["Ga", 0.5147, 0.5137, 0.4716], ["In", 0.7529, 0.7339, 0.4813], ["P", 0.1306, 0.3741, 0.4345], ["P", 0.3794, 0.126, 0.4253], ["P", 0.1128, 0.8788, 0.4326], ["P", 0.386, 0.6292, 0.4291], ["P", 0.612, 0.3605, 0.431], ["P", 0.8769, 0.1408, 0.4301], ["P", 0.6233, 0.8649, 0.4285], ["P", 0.8929, 0.625, 0.4277], ["Ga", 0.0022, 0.2587, 0.3823], ["In", 0.244, 0.9953, 0.3804], ["Ga", 0.0004, 0.7545, 0.3818], ["In", 0.2534, 0.4997, 0.3812], ["Ga", 0.499, 0.2487, 0.38], ["In", 0.7514, 0.0012, 0.3816], ["Ga", 0.5032, 0.7501, 0.3801], ["In", 0.7503, 0.4949, 0.3834], ["P", 0.1144, 0.125, 0.3329], ["P", 0.3856, 0.375, 0.3329], ["P", 0.1144, 0.625, 0.3329], ["P", 0.3856, 0.875, 0.3329], ["P", 0.6144, 0.125, 0.3329], ["P", 0.8856, 0.375, 0.3329], ["P", 0.6144, 0.625, 0.3329], ["P", 0.8856, 0.875, 0.3329], ["Ga", 0.0, 0.0, 0.2853], ["In", 0.25, 0.25, 0.2853], ["Ga", 0.0, 0.5, 0.2853], ["In", 0.25, 0.75, 0.2853], ["Ga", 0.5, 0.0, 0.2853], ["In", 0.75, 0.25, 0.2853], ["Ga", 0.5, 0.5, 0.2853], ["In", 0.75, 0.75, 0.2853], ["P", 0.1144, 0.375, 0.2378], ["P", 0.3856, 0.125, 0.2378], ["P", 0.1144, 0.875, 0.2378], ["P", 0.3856, 0.625, 0.2378], ["P", 0.6144, 0.375, 0.2378], ["P", 0.8856, 0.125, 0.2378], ["P", 0.6144, 0.875, 0.2378], ["P", 0.8856, 0.625, 0.2378], ["Ga", 0.0, 0.25, 0.1902], ["In", 0.25, 0.0, 0.1902], ["Ga", 0.0, 0.75, 0.1902], ["In", 0.25, 0.5, 0.1902], ["Ga", 0.5, 0.25, 0.1902], ["In", 0.75, 0.0, 0.1902], ["Ga", 0.5, 0.75, 0.1902], ["In", 0.75, 0.5, 0.1902], ["P", 0.1144, 0.125, 0.1427], ["P", 0.3856, 0.375, 0.1427], ["P", 0.1144, 0.625, 0.1427], ["P", 0.3856, 0.875, 0.1427], ["P", 0.6144, 0.125, 0.1427], ["P", 0.8856, 0.375, 0.1427], ["P", 0.6144, 0.625, 0.1427], ["P", 0.8856, 0.875, 0.1427], ["Ga", 0.9974, 0.999, 0.0978], ["In", 0.2556, 0.2466, 0.0972], ["Ga", 0.0029, 0.5, 0.0969], ["In", 0.2532, 0.7457, 0.0927], ["Ga", 0.5008, 0.0002, 0.0943], ["In", 0.7475, 0.2497, 0.0945], ["Ga", 0.4983, 0.5049, 0.0933], ["In", 0.7488, 0.7479, 0.0917], ["P", 0.1151, 0.3685, 0.0524], ["P", 0.3924, 0.1309, 0.0466], ["P", 0.111, 0.8791, 0.0502], ["P", 0.3754, 0.6127, 0.0403], ["P", 0.6193, 0.3837, 0.0467], ["P", 0.88, 0.1134, 0.0491], ["P", 0.6025, 0.8732, 0.0435], ["P", 0.8974, 0.6207, 0.0477], ["Ga", 0.0027, 0.239, 0.0079], ["In", 0.224, 0.0315, 0.0094], ["Ga", 0.0049, 0.7576, 0.0005], ["In", 0.2494, 0.455, 0.9949], ["Ga", 0.4986, 0.2681, 0.9995], ["In", 0.7625, 0.9766, 0.9997], ["Ga", 0.5045, 0.7274, 0.9945], ["In", 0.7839, 0.4726, 0.0007], ["O", 0.0529, 0.9922, 0.704], ["Hf", 0.1944, 0.3186, 0.6391], ["O", 0.2476, 0.0064, 0.8626], ["O", 0.0717, 0.2375, 0.6729], ["O", 0.938, 0.5482, 0.7269], ["O", 0.7456, 0.8899, 0.8282], ["O", 0.543, 0.0575, 0.8059], ["O", 0.0992, 0.7027, 0.9557], ["Hf", 0.9812, 0.5551, 0.7956], ["O", 0.1092, 0.1498, 0.9755], ["O", 0.5926, 0.5797, 0.5998], ["Hf", 0.0234, 0.3671, 0.7233], ["O", 0.7838, 0.1709, 0.76], ["O", 0.6076, 0.1983, 0.9639], ["O", 0.0076, 0.5387, 0.6121], ["Hf", 0.4726, 0.2316, 0.8046], ["O", 0.3318, 0.2045, 0.6314], ["Hf", 0.183, 0.0833, 0.7564], ["O", 0.4727, 0.4209, 0.6353], ["O", 0.0484, 0.1978, 0.7563], ["O", 0.5794, 0.5954, 0.8247], ["O", 0.2761, 0.2366, 0.9], ["O", 0.6782, 0.8109, 0.5464], ["O", 0.493, 0.4566, 0.5314], ["O", 0.5437, 0.4806, 0.8976], ["Hf", 0.2967, 0.874, 0.8959], ["O", 0.3288, 0.1237, 0.7892], ["O", 0.1216, 0.6588, 0.5072], ["O", 0.7649, 0.0997, 0.8522], ["Hf", 0.4144, 0.5475, 0.5838], ["O", 0.1633, 0.9167, 0.7792], ["Hf", 0.8108, 0.6739, 0.7158], ["O", 0.3828, 0.8858, 0.4987], ["O", 0.7754, 0.3357, 0.8926], ["O", 0.4284, 0.7599, 0.9383], ["O", 0.6255, 0.9767, 0.7314], ["O", 0.8852, 0.9715, 0.7606], ["Hf", 0.4986, 0.8512, 0.5542], ["O", 0.6308, 0.3437, 0.7991], ["O", 0.4046, 0.7814, 0.8474], ["O", 0.1308, 0.4535, 0.7711], ["O", 0.5494, 0.1571, 0.6353], ["O", 0.6428, 0.2387, 0.5554], ["O", 0.118, 0.4585, 0.9427], ["O", 0.8912, 0.721, 0.7825], ["O", 0.1149, 0.1219, 0.5093], ["O", 0.3409, 0.675, 0.6238], ["O", 0.9934, 0.498, 0.5292], ["O", 0.6466, 0.7159, 0.89], ["Hf", 0.4517, 0.01, 0.746], ["Hf", 0.7778, 0.6997, 0.9362], ["O", 0.4983, 0.192, 0.7368], ["O", 0.8651, 0.8244, 0.9752], ["Hf", 0.9285, 0.4003, 0.5795], ["O", 0.1541, 0.0352, 0.6091], ["O", 0.136, 0.4626, 0.681], ["Hf", 0.3081, 0.0226, 0.6415], ["O", 0.7443, 0.398, 0.6119], ["O", 0.0094, 0.0054, 0.8875], ["Hf", 0.1712, 0.6039, 0.6383], ["Hf", 0.6838, 0.1859, 0.9047], ["O", 0.1909, 0.755, 0.8666], ["O", 0.2519, 0.476, 0.6025], ["Hf", 0.851, 0.9547, 0.8822], ["O", 0.7777, 0.0888, 0.672], ["Hf", 0.4792, 0.6509, 0.8858], ["Hf", 0.6706, 0.4401, 0.8532], ["O", 0.9138, 0.0432, 0.5251], ["O", 0.2589, 0.6414, 0.6998], ["O", 0.3792, 0.3653, 0.8262], ["O", 0.9022, 0.3884, 0.78], ["Hf", 0.5366, 0.5914, 0.7573], ["Hf", 0.3906, 0.7655, 0.6785], ["O", 0.368, 0.2235, 0.5353], ["Hf", 0.0117, 0.8442, 0.7544], ["O", 0.647, 0.3178, 0.6838], ["O", 0.2926, 0.3278, 0.702], ["Hf", 0.7141, 0.7169, 0.612], ["O", 0.6467, 0.6602, 0.9796], ["O", 0.3593, 0.6103, 0.779], ["Hf", 0.1483, 0.6073, 0.904], ["Hf", 0.9623, 0.393, 0.9125], ["O", 0.5573, 0.8148, 0.6198], ["Hf", 0.7245, 0.2141, 0.625], ["O", 0.9014, 0.7982, 0.5181], ["O", 0.3924, 0.3612, 0.9674], ["O", 0.2338, 0.8655, 0.6614], ["O", 0.242, 0.9732, 0.9461], ["O", 0.883, 0.2204, 0.592], ["O", 0.7684, 0.5967, 0.6571], ["Hf", 0.9797, 0.6688, 0.5586], ["Hf", 0.4571, 0.2796, 0.6804], ["O", 0.1023, 0.7452, 0.6027], ["Hf", 0.2718, 0.7615, 0.7974], ["O", 0.6747, 0.7173, 0.7612], ["O", 0.9048, 0.3368, 0.975], ["O", 0.4644, 0.4444, 0.7289], ["Hf", 0.8278, 0.926, 0.5631], ["O", 0.6928, 0.5121, 0.7301], ["O", 0.2997, 0.0702, 0.7079], ["O", 0.6998, 0.0142, 0.5977], ["O", 0.5533, 0.0233, 0.5197], ["O", 0.8045, 0.5953, 0.5647], ["O", 0.0868, 0.2981, 0.582], ["Hf", 0.1473, 0.1156, 0.9058], ["Hf", 0.9154, 0.1155, 0.7147], ["Hf", 0.7547, 0.3423, 0.7469], ["O", 0.6535, 0.5817, 0.494], ["O", 0.0302, 0.5257, 0.8644], ["O", 0.381, 0.8383, 0.7496], ["O", 0.5224, 0.6503, 0.692], ["O", 0.9765, 0.7756, 0.6943], ["O", 0.1107, 0.6938, 0.7821], ["Hf", 0.0313, 0.126, 0.5727], ["O", 0.8801, 0.787, 0.6032], ["Hf", 0.7368, 0.7145, 0.8265], ["O", 0.945, 0.9942, 0.6093], ["Hf", 0.7149, 0.0276, 0.7891], ["O", 0.7534, 0.0233, 0.9328], ["Hf", 0.6412, 0.9573, 0.6616], ["Hf", 0.6256, 0.4879, 0.6629], ["Hf", 0.3862, 0.3647, 0.8936], ["O", 0.8623, 0.7727, 0.8826], ["O", 0.0287, 0.2486, 0.8934], ["O", 0.7383, 0.8151, 0.6732], ["Hf", 0.4917, 0.1422, 0.5657], ["Hf", 0.0527, 0.8842, 0.644], ["O", 0.8417, 0.54, 0.9376], ["O", 0.4593, 0.9423, 0.6772], ["O", 0.8721, 0.2985, 0.6976], ["O", 0.811, 0.3766, 0.5241], ["Hf", 0.2775, 0.4885, 0.7348], ["O", 0.3199, 0.5454, 0.8976], ["O", 0.4115, 0.9853, 0.588], ["O", 0.8061, 0.5473, 0.8342], ["O", 0.4229, 0.6935, 0.5434], ["Hf", 0.6768, 0.4728, 0.5492], ["O", 0.5389, 0.2486, 0.8732]]}, "structure_after_r2scan": {"lattice_angstrom": [[11.355, 0.0, 0.0], [0.0, 11.355, 0.0], [0.0, 0.0, 29.845]], "sites_fractional": [["Ga", 0.0058, 0.0318, 0.4719], ["In", 0.2457, 0.229, 0.4832], ["Ga", 0.0397, 0.5405, 0.4719], ["In", 0.2666, 0.7539, 0.4844], ["Ga", 0.4801, 0.9899, 0.4634], ["In", 0.7375, 0.2365, 0.4907], ["Ga", 0.5122, 0.5126, 0.4688], ["In", 0.7475, 0.7365, 0.4801], ["P", 0.1262, 0.376, 0.4344], ["P", 0.3759, 0.1304, 0.4242], ["P", 0.1123, 0.8775, 0.434], ["P", 0.3837, 0.6314, 0.428], ["P", 0.6115, 0.3579, 0.4309], ["P", 0.8754, 0.144, 0.4288], ["P", 0.6203, 0.8681, 0.4276], ["P", 0.8907, 0.6286, 0.427], ["Ga", 0.0023, 0.259, 0.3817], ["In", 0.2424, 0.9936, 0.3811], ["Ga", 0.0014, 0.7559, 0.3819], ["In", 0.252, 0.4993, 0.3811], ["Ga", 0.4988, 0.2493, 0.3793], ["In", 0.752, 0.0019, 0.3812], ["Ga", 0.5023, 0.7507, 0.3795], ["In", 0.7496, 0.494, 0.3841], ["P", 0.1144, 0.125, 0.3329], ["P", 0.3856, 0.375, 0.3329], ["P", 0.1144, 0.625, 0.3329], ["P", 0.3856, 0.875, 0.3329], ["P", 0.6144, 0.125, 0.3329], ["P", 0.8856, 0.375, 0.3329], ["P", 0.6144, 0.625, 0.3329], ["P", 0.8856, 0.875, 0.3329], ["Ga", 0.0, 0.0, 0.2853], ["In", 0.25, 0.25, 0.2853], ["Ga", 0.0, 0.5, 0.2853], ["In", 0.25, 0.75, 0.2853], ["Ga", 0.5, 0.0, 0.2853], ["In", 0.75, 0.25, 0.2853], ["Ga", 0.5, 0.5, 0.2853], ["In", 0.75, 0.75, 0.2853], ["P", 0.1144, 0.375, 0.2378], ["P", 0.3856, 0.125, 0.2378], ["P", 0.1144, 0.875, 0.2378], ["P", 0.3856, 0.625, 0.2378], ["P", 0.6144, 0.375, 0.2378], ["P", 0.8856, 0.125, 0.2378], ["P", 0.6144, 0.875, 0.2378], ["P", 0.8856, 0.625, 0.2378], ["Ga", 0.0, 0.25, 0.1902], ["In", 0.25, 0.0, 0.1902], ["Ga", 0.0, 0.75, 0.1902], ["In", 0.25, 0.5, 0.1902], ["Ga", 0.5, 0.25, 0.1902], ["In", 0.75, 0.0, 0.1902], ["Ga", 0.5, 0.75, 0.1902], ["In", 0.75, 0.5, 0.1902], ["P", 0.1144, 0.125, 0.1427], ["P", 0.3856, 0.375, 0.1427], ["P", 0.1144, 0.625, 0.1427], ["P", 0.3856, 0.875, 0.1427], ["P", 0.6144, 0.125, 0.1427], ["P", 0.8856, 0.375, 0.1427], ["P", 0.6144, 0.625, 0.1427], ["P", 0.8856, 0.875, 0.1427], ["Ga", 0.9975, 0.9988, 0.0975], ["In", 0.2547, 0.2473, 0.0965], ["Ga", 0.0028, 0.4996, 0.0965], ["In", 0.2538, 0.745, 0.0927], ["Ga", 0.5003, 0.0003, 0.0937], ["In", 0.7473, 0.2501, 0.0942], ["Ga", 0.4983, 0.5043, 0.093], ["In", 0.7486, 0.7483, 0.0913], ["P", 0.1136, 0.3689, 0.0511], ["P", 0.3906, 0.1301, 0.0456], ["P", 0.1099, 0.8772, 0.0499], ["P", 0.3752, 0.6119, 0.0397], ["P", 0.6191, 0.3837, 0.0457], ["P", 0.8807, 0.1141, 0.0485], ["P", 0.604, 0.8743, 0.0424], ["P", 0.8962, 0.6198, 0.0472], ["Ga", 0.0009, 0.2406, 0.0058], ["In", 0.2191, 0.0326, 0.0086], ["Ga", 0.0043, 0.7556, 0.9997], ["In", 0.2475, 0.4565, 0.9931], ["Ga", 0.4974, 0.2679, 0.9989], ["In", 0.765, 0.9778, 0.9982], ["Ga", 0.5057, 0.7277, 0.9942], ["In", 0.7813, 0.4753, 0.9986], ["O", 0.043, 0.9989, 0.7019], ["Hf", 0.1877, 0.3283, 0.636], ["O", 0.2535, 0.0009, 0.8624], ["O", 0.0616, 0.2495, 0.6681], ["O", 0.9284, 0.555, 0.7246], ["O", 0.7381, 0.8937, 0.826], ["O", 0.5324, 0.0605, 0.8039], ["O", 0.0992, 0.7014, 0.9546], ["Hf", 0.9726, 0.5591, 0.7937], ["O", 0.1058, 0.1494, 0.9735], ["O", 0.5826, 0.5863, 0.5982], ["Hf", 0.0125, 0.3741, 0.7196], ["O", 0.7724, 0.1759, 0.7579], ["O", 0.6048, 0.1975, 0.9627], ["O", 0.0002, 0.5462, 0.6104], ["Hf", 0.464, 0.2341, 0.8039], ["O", 0.3233, 0.2105, 0.6296], ["Hf", 0.1728, 0.0902, 0.7536], ["O", 0.4621, 0.4273, 0.6332], ["O", 0.0381, 0.2048, 0.7519], ["O", 0.5724, 0.5974, 0.8237], ["O", 0.2734, 0.2337, 0.8982], ["O", 0.6701, 0.8141, 0.5445], ["O", 0.4855, 0.4641, 0.5295], ["O", 0.5411, 0.4807, 0.8966], ["Hf", 0.2918, 0.868, 0.8969], ["O", 0.3173, 0.1299, 0.7871], ["O", 0.1176, 0.6619, 0.5068], ["O", 0.7562, 0.1032, 0.8499], ["Hf", 0.4056, 0.5537, 0.5816], ["O", 0.1546, 0.9235, 0.7768], ["Hf", 0.8, 0.6803, 0.7143], ["O", 0.3802, 0.8938, 0.4966], ["O", 0.7716, 0.3381, 0.8904], ["O", 0.4278, 0.761, 0.9381], ["O", 0.6153, 0.9838, 0.7294], ["O", 0.8751, 0.976, 0.7585], ["Hf", 0.493, 0.8597, 0.5526], ["O", 0.6227, 0.3477, 0.7979], ["O", 0.398, 0.7769, 0.8468], ["O", 0.1204, 0.4586, 0.7679], ["O", 0.5428, 0.1639, 0.6341], ["O", 0.6379, 0.244, 0.5556], ["O", 0.1146, 0.4563, 0.9408], ["O", 0.8829, 0.7261, 0.7807], ["O", 0.109, 0.1212, 0.5084], ["O", 0.3335, 0.6817, 0.6217], ["O", 0.9836, 0.5054, 0.5275], ["O", 0.6428, 0.717, 0.8891], ["Hf", 0.4412, 0.0152, 0.7442], ["Hf", 0.7763, 0.7021, 0.935], ["O", 0.4881, 0.1996, 0.7356], ["O", 0.8643, 0.8236, 0.9747], ["Hf", 0.9215, 0.4075, 0.5781], ["O", 0.1446, 0.0413, 0.6073], ["O", 0.1288, 0.4706, 0.6784], ["Hf", 0.2982, 0.0295, 0.6391], ["O", 0.7367, 0.4066, 0.6106], ["O", 0.0079, 0.0082, 0.8803], ["Hf", 0.1636, 0.6127, 0.6363], ["Hf", 0.6809, 0.1886, 0.9035], ["O", 0.184, 0.7532, 0.8653], ["O", 0.2428, 0.4845, 0.5996], ["Hf", 0.848, 0.9595, 0.8785], ["O", 0.7683, 0.0943, 0.6696], ["Hf", 0.4754, 0.6503, 0.8854], ["Hf", 0.6664, 0.4434, 0.8516], ["O", 0.9015, 0.0535, 0.5231], ["O", 0.2513, 0.6487, 0.6974], ["O", 0.3729, 0.3685, 0.826], ["O", 0.8919, 0.3938, 0.7767], ["Hf", 0.5256, 0.5998, 0.7566], ["Hf", 0.382, 0.7732, 0.6764], ["O", 0.3638, 0.2303, 0.5339], ["Hf", 0.0033, 0.8488, 0.7528], ["O", 0.6359, 0.327, 0.6825], ["O", 0.2835, 0.335, 0.6996], ["Hf", 0.7059, 0.7231, 0.6103], ["O", 0.6455, 0.6578, 0.9779], ["O", 0.3479, 0.6159, 0.7772], ["Hf", 0.1433, 0.6047, 0.9024], ["Hf", 0.9594, 0.3914, 0.9104], ["O", 0.5475, 0.8194, 0.6183], ["Hf", 0.7174, 0.2259, 0.6244], ["O", 0.8958, 0.8065, 0.5163], ["O", 0.3905, 0.3603, 0.9664], ["O", 0.2247, 0.8719, 0.6592], ["O", 0.2286, 0.9693, 0.9453], ["O", 0.875, 0.2276, 0.5909], ["O", 0.7558, 0.6035, 0.656], ["Hf", 0.9724, 0.6758, 0.5565], ["Hf", 0.4477, 0.2855, 0.6789], ["O", 0.0942, 0.7531, 0.6004], ["Hf", 0.2623, 0.7683, 0.797], ["O", 0.6645, 0.7241, 0.7603], ["O", 0.9011, 0.3371, 0.9731], ["O", 0.4566, 0.4537, 0.726], ["Hf", 0.8191, 0.9329, 0.5614], ["O", 0.6828, 0.5197, 0.7294], ["O", 0.2897, 0.0766, 0.7055], ["O", 0.6886, 0.0138, 0.5957], ["O", 0.55, 0.0307, 0.5184], ["O", 0.7958, 0.6024, 0.5628], ["O", 0.0803, 0.3045, 0.5786], ["Hf", 0.1458, 0.1123, 0.904], ["Hf", 0.9032, 0.1199, 0.7134], ["Hf", 0.7431, 0.3479, 0.7448], ["O", 0.6486, 0.5837, 0.4915], ["O", 0.0257, 0.5248, 0.862], ["O", 0.373, 0.8439, 0.7483], ["O", 0.5134, 0.6579, 0.6907], ["O", 0.9686, 0.7816, 0.6924], ["O", 0.1029, 0.6998, 0.7802], ["Hf", 0.0226, 0.1329, 0.5711], ["O", 0.8715, 0.7932, 0.6015], ["Hf", 0.7294, 0.7189, 0.8254], ["O", 0.9362, 0.0006, 0.6069], ["Hf", 0.7051, 0.0317, 0.7873], ["O", 0.7593, 0.0287, 0.9312], ["Hf", 0.6318, 0.9637, 0.6599], ["Hf", 0.611, 0.498, 0.6625], ["Hf", 0.3826, 0.3637, 0.8933], ["O", 0.8564, 0.7779, 0.8808], ["O", 0.0272, 0.2474, 0.8924], ["O", 0.7296, 0.822, 0.6716], ["Hf", 0.4862, 0.1483, 0.5645], ["Hf", 0.043, 0.8908, 0.6421], ["O", 0.8411, 0.5432, 0.9353], ["O", 0.4492, 0.9498, 0.6752], ["O", 0.86, 0.3027, 0.695], ["O", 0.8042, 0.3823, 0.5231], ["Hf", 0.2675, 0.4959, 0.7325], ["O", 0.3161, 0.5451, 0.898], ["O", 0.4041, 0.9922, 0.5862], ["O", 0.8003, 0.5518, 0.8321], ["O", 0.409, 0.703, 0.5409], ["Hf", 0.6696, 0.4788, 0.5479], ["O", 0.5333, 0.2482, 0.8724]]}, "definitions": "The barrier for holes is the channel's valence edge less the insulator's, and that for electrons is the insulator's conduction edge less the channel's. By our own rule, the glass's valence edge passes over one filled level for every 20 anions, which in oxides usually puts it 0.2 to 0.7 eV under the highest, and with nitrogen can put it further. Its conduction edge passes over up to as many empty levels that are spread over fewer than ten atoms.", "run_times": ["r²SCAN and HSE06 on the channel's crystal in our DFT code (8 atoms): 85 s on 16 vCPUs (Intel Xeon).", "melt, quench and vibrations of the glass with PET-MAD, 6 runs (99 atoms): 858 to 1,550 s each on 4 vCPUs (AMD EPYC, Intel Xeon).", "r²SCAN relaxation of the glass in our DFT code, 6 runs (99 atoms): 121 to 575 s each on 16 vCPUs (AMD EPYC, Intel Xeon).", "levels of the glass in our DFT code, once with HSE06 and twice with dielectric-dependent PBE0, 6 runs (99 atoms): 457 to 883 s each on 16 vCPUs (AMD EPYC, Intel Xeon).", "melt and quench of the insulator on the channel with PET-MAD, 10 runs (226 atoms): 941 to 1,281 s each on 16 vCPUs (AMD EPYC).", "r²SCAN relaxation of the stack in our DFT code, 10 runs (226 atoms): 225 to 646 s each on 16 vCPUs (AMD EPYC, Intel Xeon)."]}